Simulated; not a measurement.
{"fragment": "CH3CCHCCH", "formula": "C5H5", "face": "IrAl(110)", "about": "Part of a network of reactions for the thermal atomic layer deposition of IrAl on itself. The slab was cut from the crystal at rev-vdW-DF2's lattice (a = 3.006 Å), and is 6.5 Å thick, with its lowest 50% of atoms held and Al and Ir outermost. In rev-vdW-DF2 it had the lowest surface energy, by only 1 to 3%, of 8 endings of 5 low-index faces that aren't polar, each in its smallest cell, at chemical potentials midway between those of the film's equilibria with its two neighbouring solids. In rev-vdW-DF2's tests of this slab with Cl, CO and an adatom, a finer k-mesh than the energies' moved an energy of adsorption by up to 0.04 eV (2.2%), a wider cell (where the site was the same) by 0.02 eV (1.0%), and more held layers by 0.08 eV (4.1%), where the percentages are of those energies' mean size.", "method": "Plane-wave PAW DFT. rev-vdW-DF2 made the structures and vibrations, from starts that learned potentials proposed, and r²SCAN+rVV10, optB88-vdW and RPBE are single points on those structures. optB88-vdW is close kin to rev-vdW-DF2, so their agreement shows little, and RPBE has no dispersion, so it binds large fragments too weakly. A star marks what is adsorbed. Each fragment is alone in its cell on a clean face, where a film that grows is crowded and rough. Energies are electronic, with no zero-point energy unless they say so. The slab is Al32Ir32, with its lowest 32 atoms held, in a cell of 1.02 nm² by 22.5 Å, with a dipole correction. Its k-mesh is 2×2 shifted for structures and 3×3 for energies, which are extrapolated from a Gaussian smearing of 0.2 eV. Each energy had a search for lower electronic states. rev-vdW-DF2's also tested for a magnet, and the other methods have spin only where it found one. Free molecules and solids were relaxed in rev-vdW-DF2 too, in cells and meshes of their own, and each method has one cutoff for them and the slab. Atoms count as bonded within 1.22 times the sum of their covalent radii plus 0.1 Å, and hollows of different stacking aren't told apart. Wavenumbers are with the slab held still, so by the reduced mass the stretch of a bond to one of its atoms is too low, by up to about half where that atom is much the lighter.", "search": "The learned potential PET-MAD relaxed 112 starts, which were made by docking it at random sites. It then tried 96 changes to the lowest. Another learned potential relaxed 144 more starts. DFT relaxed 5 of the proposed structures.", "known_errors": ["Against 9 binding energies of H, O and small molecules on Ru, Rh and Ir, derived from measurements, the mean absolute error was 0.33 eV (29% of the mean size) in rev-vdW-DF2, 0.49 (43%) in r²SCAN+rVV10, 0.33 (29%) in optB88-vdW and 0.29 (25%) in RPBE. In rev-vdW-DF2, all of them were too strong. RPBE's error is mostly that of NH₃ and two alkanes, which it binds too weakly or not at all. In rev-vdW-DF2, 7 differences between them of over 0.2 eV (0.61 on average) were 25% off, and 100% had the right sign. So rev-vdW-DF2 missed our pass mark (0.2 eV and 25%, with differences under 50% off and 85% right in sign). Trends between faces are barely tested. No measured case had a halogen, a precursor or a large ligand, or was on Mo or a compound.", "A random 75 early fragments were searched again, about three times as hard and from another seed. In rev-vdW-DF2 that found a state over 0.1 eV lower (3% of a mean formation energy) in 6 of them, by at most 0.8 eV. The larger ones among them had had about 50 to 65 starts on PET-MAD, where later ones have 112."], "first_starts_that_became_something_else_on_PET-MAD": {"CH3CCCCH* + H*": 2, "cyclo[C(CH3)CCCH]* + H*": 1, "cyclo[C(CH3)CHCCH]*": 1, "cyclo[C(CH)C(CH3)CH]*": 1}, "formation_energy_eV": {"reaction": "5 CH4(g) → CH3CCHCCH* + 7.5 H2(g)", "rev-vdW-DF2": 5.03, "r²SCAN+rVV10": 5.43, "optB88-vdW": 5.18, "RPBE": 6.65, "range": "1.62 eV, 29% of their mean size (0.40 eV without RPBE)", "signs": "agree"}, "in_rev-vdW-DF2": {"bonded": "C to 2 Al and 1 Ir (×2); C to 1 Ir (×2)", "bonds_to_the_slab_Å": {"C1–Ir(s)": [2.12], "C1–Al(s)": [2.24, 2.43], "C3–Ir(s)": [2.05], "C3–Al(s)": [2.18, 2.41], "C4–Ir(s)": [2.33], "C6–Ir(s)": [2.02]}, "own_bonds_Å": {"C1–C3": 1.38, "C3–C4": 1.45, "C4–C6": 1.44, "C6–C7": 1.5}, "bader_charge_e": -1.07, "bader_charges_e": {"C1": -0.44, "C3": -0.58, "C4": -0.08, "C6": -0.16, "C7": 0.0}, "work_function_eV": {"clean": 5.22, "with_it": 4.34}, "d_band_centre_of_the_bonded_atoms_when_clean_eV": -1.69, "largest_move_of_a_slab_atom_Å": 0.26, "wavenumbers_cm-1": "52 70 171 204 256 283 370 402 424 510 552 611 822 830 928 961 978 1064 1103 1161 1283 1336 1400 1424 1446 2882 2958 2995 3004 3007", "poses_and_their_eV_above_it_on_the_structures_mesh": [["C to 2 Al and 1 Ir (×2); C to 1 Ir", 0.0], ["C to 2 Al and 1 Ir (×2); C to 1 Ir (×2)", 0.0], ["C to 1 Al and 1 Ir (×3)", 0.02], ["C to 1 Al and 2 Ir; C to 1 Al and 1 Ir; C to 1 Ir", 0.27]], "structure_Å": "C1 0.00 0.00 1.38; H2 0.21 -0.44 2.37; C3 -1.16 0.74 1.28; C4 -2.38 1.01 2.03; H5 -2.34 1.67 2.90; C6 -3.54 0.20 1.79; C7 -4.56 0.16 2.90; H8 -4.91 -0.87 3.05; H9 -5.45 0.75 2.63; H10 -4.16 0.55 3.85; Al(s) 0.46 1.90 -0.07; Al(s) -1.35 -0.86 -0.18; Ir(s) 1.27 -0.64 -0.18; Ir(s) -2.19 1.77 -0.17; Ir(s) -3.90 -0.55 -0.05"}, "run_times": ["a search for a fragment's poses with the learned potential PET-MAD (74 atoms): 500 s on 16 vCPUs (Intel Xeon).", "relaxations with a learned potential, and not DFT (74 atoms): 18 s on one shared H100.", "rev-vdW-DF2 relaxation of a slab, 6 runs (64 to 74 atoms): 18 to 145 s each on 16 vCPUs (AMD EPYC, Intel Xeon).", "rev-vdW-DF2 single point on a slab, with a search for lower electronic states, 4 runs (64 to 74 atoms): 18 to 576 s each on 16 vCPUs (AMD EPYC, Intel Xeon).", "r²SCAN+rVV10 single point on a slab, with a search for lower electronic states, 2 runs (64 to 74 atoms): 67 to 256 s each on 16 vCPUs (AMD EPYC, Intel Xeon).", "optB88-vdW single point on a slab, with a search for lower electronic states, 2 runs (64 to 74 atoms): 24 to 38 s each on 16 vCPUs (AMD EPYC).", "RPBE single point on a slab, with a search for lower electronic states, 2 runs (64 to 74 atoms): 18 to 98 s each on 16 vCPUs (AMD EPYC, Intel Xeon).", "rev-vdW-DF2 force constants of an adsorbate by finite differences in the DFT code, 2 runs (74 atoms): 401 to 455 s each on 16 vCPUs (AMD EPYC, Intel Xeon)."]}